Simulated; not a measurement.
{"formula": "GeSe", "space_group": "R3m", "property": "orbital make-up of the electronic states", "method": {"name": "r²SCAN, with Löwdin's projections of the states", "program": "our DFT code", "known_error": "In our tests on 61 crystals, our DFT code and VASP agreed within 0.05 eV on a centre and 1 point on a share nine times in ten, but another choice of orbitals often changes a share by 10 to 60% of itself, and typically moves a centre by 0.1 eV, or by 0.3 for an early metal's d and 0.7 for a metal's p."}, "notes": ["Our DFT code projects the states on free atoms' orbitals, made orthogonal by Löwdin's method, and our own script averages over energy, so counts and shares are approximate.", "A shell's centre is the mean energy of the middle 80% of its filled states, over all its element's atoms, and its marks are the means around their 10% and 90% points. Its count includes its share of the bonds, so a formally empty shell has one too.", "Energies are from the valence-band top, and states are counted down to −17 eV. A shell may have gaps between its marks, so its centre is a mean and needn't be a level. Weight in a distant band can pull a mark far out, and the centre too.", "The shares of the highest filled and the lowest empty state are means over any states that are degenerate with them. Those within 0.3 eV can differ, since a flatter band nearby can outweigh that state.", "The rest of the states lies in shells that aren't named, such as most elements' outer s, or in no orbital, as between the atoms.", "These states are calculated without spin–orbit coupling, which would split Se 4p."], "caution": "The crystal's structure or ground state is in some doubt; see the notes after the results.", "values": {"filled_shells": {"Ge 4s": {"electrons_per_atom": 1.9, "centre_eV": -7.27, "lower_mark_eV": -10.9, "upper_mark_eV": -1.3}, "Ge 4p": {"electrons_per_atom": 2.0, "centre_eV": null, "lower_mark_eV": null, "upper_mark_eV": -1.4}, "Se 4p": {"electrons_per_atom": 4.3, "centre_eV": -3.59, "lower_mark_eV": -7.5, "upper_mark_eV": -1.3}}, "shares_within_0.3_eV_of_the_valence_band_top_percent": {"Se 4p": 57, "Ge 4s": 27, "Ge 4p": 11, "the rest": 5}, "shares_within_0.3_eV_of_the_conduction_band_bottom_percent": {"Ge 4p": 69, "Se 4p": 9, "Ge 4s": 2, "the rest": 20}, "shares_of_the_highest_filled_state_percent": {"Se 4p": 62, "Ge 4s": 29, "Ge 4p": 5, "the rest": 4}, "shares_of_the_lowest_empty_state_percent": {"Ge 4p": 74, "Se 4p": 4, "Ge 4s": 1, "the rest": 22}}, "structure": {"cell": {"a": 3.914, "c": 10.776}, "sites": [["Ge", "3a", 0, 0, 0], ["Se", "3a", 0, 0, 0.4569]], "relaxed_in": "r²SCAN", "starting_structure": "a calculated one from the Alexandria database"}, "ground_state": {"method": "r²SCAN", "program": "our DFT code", "energy_above_hull_meV_per_atom": 68, "magnetic_order": "none"}, "notes_on_the_results": {"notes": ["Part of Ge 4p lies far down, among the s bands, which pull its lower mark down to −12.4 eV, and can pull its centre too, which comes out at −4.27 eV, so neither is given as a value.", "The remaining notes are on the crystal's structure and ground state.", "Another structure of this formula, one from Alexandria in space group R-3m, lies 64 meV per atom below the crystal.", "Another structure of this formula, a measured one (COD 1528768) in space group Pnma, lies 31 meV per atom below the crystal.", "In r²SCAN, a gap as narrow as this crystal's is often half the real one, or less."]}, "run_times": {"this_property": ["Our DFT code, r²SCAN single point with density of states (2 atoms, 9×9×9 k-mesh, 17×17×17 k-mesh for the density of states): 16 s on 4 vCPUs (AMD EPYC)."]}}